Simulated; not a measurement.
{"formula": "La4Co2Sn5", "space_group": "C2/m", "property": "surface energy and work function", "of": {"face": "(1 0 -1)", "termination": "Sn, with La at 0.16 Å beneath it as cut"}, "method": {"name": "r²SCAN on a slab", "program": "dft", "known_error": "In our r²SCAN tests on four faces of Fe and Ni, work functions were 0.25 to 1.0 eV too low, and Fe's mean surface energy matched measurement; other magnets' are untested."}, "notes": ["The slab was started in the crystal's magnetic order, and no other was tried at the face.", "The surface stress is rough: in our test on one face of a metal, it went from 0.8 to 1.9 N/m with the mesh and the thickness.", "The moments are sizes, for each element's outermost atoms, however deep those lie. Each is within a sphere whose radius is about 0.4 of its atom's shortest bond, so a change in that bond at the face changes the value by that alone.", "The cut breaks 14.9 La–Sn (3.23 to 3.75 Å), 7.5 La–La (4.07 Å) and 3.7 Co–Sn (2.81 Å) bonds per nm², for the two new faces together.", "The slab is bare and stoichiometric. A learned potential (PET-OMat) chose its cut and starting positions, from which r²SCAN relaxed it. A reconstruction may have been missed, and no other thickness was tried.", "The values leave out spin–orbit coupling.", "The remaining notes are on the crystal's structure and ground state.", "r²SCAN puts the magnetic metals Cr, Fe and Co too low in energy beside many of their compounds, so one that has been made can seem unstable, most of all where that element is among its competing phases.", "r²SCAN can give a metal moments that are too large, or that the real one lacks, and can choose the wrong order."], "caution": "Some of these results are doubtful; see the notes after them.", "structure": {"cell": {"a": 14.589, "b": 4.675, "c": 11.191, "beta": 129.34}, "sites": [["La", "4i", 0.0647, 0, 0.725], ["La", "4i", 0.3338, 0, 0.7193], ["Co", "4i", 0.2272, 0, 0.1432], ["Sn", "2a", 0, 0, 0], ["Sn", "4i", 0.3484, 0, 0.0237], ["Sn", "4i", 0.3752, 0, 0.4464]], "relaxed_in": "r²SCAN", "starting_structure": "a calculated one from the Materials Project", "slab": {"atoms": 44, "thickness_A": 11.0, "surface_cell": {"a": 4.67, "b": 22.9, "gamma": 90.0}}}, "values": {"surface_energy_J_per_m2": 0.82, "work_function_eV": 3.05, "tensile_surface_stress_averaged_over_directions_N_per_m": 1.2, "outer_atoms_move_out_from_slab_middle_A": {"Sn": -0.06}, "moment_within_spheres_of_topmost_atoms_μB": {"Co": 1.79}, "their_moment_within_spheres_in_the_crystal_μB": {"Co": 1.67}}, "ground_state": {"method": "r²SCAN", "program": "dft", "energy_above_hull_meV_per_atom": 52, "magnetic_order": "antiferromagnetic"}, "notes_on_the_results": {"notes": ["The final run leaves forces of up to 0.46 eV/Å, so the slab isn't fully relaxed."]}, "run_times": {"this_property": ["The learned potential PET-OMat, first guess at the structure, which DFT may not use (22 atoms): 9 s on 4 vCPUs (AMD EPYC).", "The learned potential PET-OMat, screening and relaxations of candidate slabs, 3 runs (at most 96 atoms): from 46 s (1 face) to 7.8 min (14 faces) on 16 vCPUs (AMD EPYC), summing to 10 min.", "r²SCAN relaxation in a fixed cell, 3 runs (spin-polarised, cell with vacuum): from 4.9 min (44 atoms, 24 k-points, 5 steps) to 7.2 min (22 atoms, 64 k-points, 6 steps) on 16 vCPUs, summing to 17 min.", "r²SCAN relaxation in a fixed cell (88 atoms, 12 k-points, spin-polarised, cell with vacuum, 6 steps): 14 min on 32 vCPUs (AMD EPYC).", "r²SCAN single point, 5 runs (spin-polarised): from 1.9 min (22 atoms, 432 k-points) to 7.7 min (44 atoms, 216 k-points) on 16 vCPUs, summing to 24 min.", "r²SCAN single point, 2 runs (spin-polarised): 12 s (22 atoms, 432 k-points) and 18 s (44 atoms, 48 k-points, cell with vacuum) on one H100 GPU.", "r²SCAN single point (88 atoms, 24 k-points, spin-polarised, cell with vacuum): 7.6 min on 32 vCPUs (AMD EPYC).", "Together these used 25 vCPU-hours and 29 s of an H100.", "These runs were for 4 cuts of its faces together."]}}